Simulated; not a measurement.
{"formula": "CaTiPt2Zn", "space_group": "I-4m2", "property": "orbital make-up of the electronic states", "method": {"name": "r²SCAN, with Löwdin's projections of the states", "program": "our DFT code", "known_error": "In our tests on 61 crystals, our DFT code and VASP agreed within 0.05 eV on a centre and 1 point on a share nine times in ten, but another choice of orbitals often changes a share by 10 to 60% of itself, and typically moves a centre by 0.1 eV, or by 0.3 for an early metal's d and 0.7 for a metal's p."}, "notes": ["Our DFT code projects the states on free atoms' orbitals, made orthogonal by Löwdin's method, and our own script averages over energy, so counts and shares are approximate.", "A shell's centre is the mean energy of the middle 80% of its filled states, over all its element's atoms, and its marks are the means around their 10% and 90% points. Its count includes its share of the bonds, so a formally empty shell has one too.", "In our tests against measurement (in arXiv:1505.05245 and arXiv:2007.11150), r²SCAN put the d states of Zn and Cd 1.6 to 3.2 eV too high.", "Energies are from the Fermi level, and states are counted down to −12 eV, or −17 for Ti 3d and Zn 3d. A shell may have gaps between its marks, so its centre is a mean and needn't be a level. Weight in a distant band can pull a mark far out, and the centre too.", "Densities of states are of both spins, and are converged to about 5%, except beside narrow peaks and in dips. Those at the Fermi level are averaged over about 0.1 eV, so beside a steep edge they take in its tail.", "The rest of the states lies in shells that aren't named, such as most elements' outer s, or in no orbital, as between the atoms. Most metals' empty p shells aren't projected on, so their neighbours' counts and shares take in part of that weight.", "The empty d shell of Ca is projected on for the shares, and not for the counts.", "The d shell of Ca is wide enough to take in part of the neighbours' states, so its weight at the Fermi level can be too high.", "These states are calculated without spin–orbit coupling, which would split Pt 5d."], "values": {"filled_shells": {"Ti 3d": {"electrons_per_atom": 2.9, "centre_eV": -2.36, "lower_mark_eV": -5.0, "upper_mark_eV": -0.2}, "Pt 5d": {"electrons_per_atom": 9.2, "centre_eV": -3.79, "lower_mark_eV": -5.1, "upper_mark_eV": -2.6}, "Zn 3d": {"electrons_per_atom": 10.0, "centre_eV": -7.32, "lower_mark_eV": -7.4, "upper_mark_eV": -6.6}}, "states_at_the_fermi_level_per_eV_per_atom": 0.78, "mean_states_per_eV_per_atom_in_ranges_from_the_fermi_level": {"−1.5 to 0 eV": 0.42, "−0.3 to 0 eV": 0.57, "0 to 0.3 eV": 0.74, "0 to 1.5 eV": 0.82}, "shares_at_the_fermi_level_percent": {"Ti 3d": 41, "Ca 3d": 11, "Pt 5d": 10, "the rest": 37}, "states_at_the_fermi_level_per_eV_per_atom_of_its_element": {"Ca 3d": 0.42, "Ti 3d": 1.61, "Pt 5d": 0.2, "Zn 3d": 0.008}}, "structure": {"cell": {"a": 4.047, "c": 11.634}, "sites": [["Ca", "2a", 0, 0, 0], ["Ti", "2c", 0, 0.5, 0.25], ["Pt", "4e", 0, 0, 0.3862], ["Zn", "2d", 0, 0.5, 0.75]], "relaxed_in": "r²SCAN", "starting_structure": "a calculated one from the Alexandria database"}, "ground_state": {"method": "r²SCAN", "program": "our DFT code", "energy_above_hull_meV_per_atom": 74, "magnetic_order": "none"}, "notes_on_the_results": {"notes": ["Within 1.5 eV of the Fermi level the density of states, per eV and atom and averaged over about 0.1 eV, is highest (1.31) at +0.40 eV. It stays above half of that from −0.13 to +0.62 eV. Within 1.5 eV of the Fermi level it is lowest (0.24) at −0.95 eV."]}, "run_times": {"this_property": ["Our DFT code, r²SCAN single point with density of states, 2 runs (5 atoms, 9×9×9 k-mesh, 17×17×17 k-mesh for the density of states): 60 to 61 s each on 4 vCPUs (AMD EPYC).", "Of these, the runs added for the analysis of the shells (methods run: r²SCAN) used 4.0 vCPU-minutes.", "Of these, the runs added for the analysis of the Fermi level (methods run: r²SCAN) used 4.1 vCPU-minutes.", "A calculation may also rest on runs that weren't added for it."]}}